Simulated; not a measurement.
{"property": "core-level binding energies and their shifts (XPS)", "surface": "amorphous SiO₂ with 4.1 OH per nm²", "species": "N (nitrogen atom), adsorbed whole. It is bonded to 1 O and 1 Si of the surface. It accepts 1 hydrogen bond. Within the slab 1 Si–O bond opened.", "structure_from": "r²SCAN+rVV10 in our DFT code relaxed it, after a search with a learned potential. It's the lowest structure found in which the adsorbate stays whole, and its reactions, which may lead lower, weren't searched for. In that functional it lies at -1.12 eV from the clean slab and the free adsorbate.", "series": ["Core levels after adsorption of single atoms on amorphous SiO₂ with 4.1 OH per nm², changing the element", "Core levels after adsorption of NHx on amorphous SiO₂ with 4.1 OH per nm², changing the number of H", "Core levels after adsorption of N on hydroxylated amorphous oxides, changing the oxide", "Core levels after adsorption of N on hydroxylated SiO₂, changing its form and face", "Core levels after adsorption of N on the metals, nitrides and oxides that meet in selective deposition, changing the surface", "Core levels after adsorption of N on amorphous SiO₂, changing how the surface is ended"], "slab": "The slab was cut from a glass that the learned potential PET-MAD-S 1.6 quenched from the melt, and that r²SCAN+rVV10 relaxed to zero stress. Its lower part is held, and the cut bonds there are capped with H or OH. That potential chose which silanols to condense, and annealed the top, and r²SCAN+rVV10 then chose among several forms. Here its cell has 60 O, 29 Si, 12 H and N in all, on 1.45 nm², which makes 0.69 of the added species per nm². This is one patch of 1.5 nm² of one glass, whose sites differ from each other and from other patches'. It has strained small rings, and hollows about 5 Å deep. The clean face is metastable, as a rearranged form of a slab of 101 atoms lies about 1.6 eV lower in r²SCAN+rVV10.", "definition": "A binding energy is the energy that takes one electron out of that atom's core shell, with the other electrons relaxed and the nuclei held, as in the main line of an X-ray photoelectron spectrum (XPS). It counts from the clean face's vacuum level, with the substrate's own lines held where they are on the clean face, as spectra are aligned in practice. A measured spectrum counts from the sample's Fermi level, and so lies several eV lower, so it's the distances between the lines here, the substrate's included, that compare with one. A shift is this line less the other, so that a positive one is a higher binding energy. Its initial-state part is the change in the depth of the shell's Kohn–Sham level without a hole, and its final-state part is the rest, which is negative where the hole is better screened. Satellites, multiplets and vibrations are left out.", "method": "Plane-wave PAW DFT in VASP 6.6.1, in r²SCAN, HSE06 and PBEsol, all on that one structure, with a cutoff of 450 eV, real-space projectors, Gaussian smearing of 0.05 eV, the Γ point, and the Coulomb kernel cut off across the vacuum. The PAW files are O, Si_GW, H and N_GW. Each energy is the difference of two self-consistent total energies, with and without the hole (ΔSCF). The hole is spherical and has no spin, and the rest of the core is frozen. The runs are spin-polarised, with the total moment held at 1 μB. The electron leaves the slab. Our own classical correction turns the thin slab, with a hole in every cell, into a thick solid with one hole. It treats the hole as a charge in a layered dielectric (after Komsa and Pasquarello, Phys. Rev. Lett. 110, 095505, 2013), whose permittivity is the slab's own answer to a field in r²SCAN. With a hole the bands' fillings are held, with few or no empty bands, so VASP's warnings of too few bands and of their order are expected. The energy is minimised until a step gains under 3 meV, or for at most 21 steps (twice, if those still gain over 30), in PBEsol from the ground state's orbitals, and then in each other functional from the last one's. That aims at the state which grows out of the ground state, though where the hole pulls an empty level down, electrons can drift into it. Charges are Bader's, from critic2, and count the hole's own. They're only a rough guide to a shift, since a hole makes its atom's basin swell, and the border between two atoms of one element moves easily. So a species' gain of Bader electrons overstates what the hole draws from the slab, most of all where its atom is bonded to the surface. A bond here is a distance within about 0.4 Å of the sum of two covalent radii.", "scale": "The calculation gives only differences, so each functional is made to match one measured line of each element, which no shift depends on: N 1s at 405.52 eV in NH3 gas (as given by Jana and Herbert, 2023); Si 2p3/2 at 107.1 eV in SiH4 gas (our estimate from the 107.3 eV that Ozaki et al., 2016 give for Si 2p, which we take for the doublet's centre); O 1s at 539.9 eV in H2O gas (as given by Ozaki et al., 2016).", "known_errors": "Our lab check was on OH, water and small molecules on oxides, half of them on TiO₂. r²SCAN missed 14 measured shifts between two lines of one element in one sample by 0.30 eV on average, or 11% of their mean size (HSE06 by 0.31 eV and PBEsol by 0.29 eV), and by 1.1 at most, and had the right sign in 14 of the 14 of 0.2 eV or more. It missed 4 distances between lines of unlike elements by 0.34 eV on average, or 0.16% (HSE06 by 0.26 eV and PBEsol by 0.53 eV), and by 0.5 at most. That met our own marks. It had no case like this one, with such a species on this sort of substrate, so these values' errors may be larger. On the molecules by which we chose the PAW files, r²SCAN's shifts differed on average from those of all-electron PySCF, whose whole core relaxes, by 0.04 eV for N (1%; 8 molecules; 0.02 eV in the final-state part alone), 0.18 eV for Si (7%; 6 molecules; 0.11 eV in the final-state part alone) and 0.03 eV for O (2%; 8 molecules; 0.05 eV in the final-state part alone). In tests on a few insulators and semiconductors, a line moved by 0.03 eV on average and 0.16 at most with the holes twice as far apart, at the same coverage (21 holes, in PBEsol); by 0.03 eV on average and 0.10 at most with a thicker slab (9 holes, in PBEsol); by 0.01 eV on average and 0.08 at most with a finer k-mesh (15 holes, in PBEsol); by 0.03 eV on average and 0.13 at most with a cutoff of 600 eV and exact projectors (9 holes, in r²SCAN). Between our thin slabs of one compound, the distance of the substrate's own lines from each other varies by up to about 0.4 eV (0.7 in SrTiO₃). No shift of a surface species from a free molecule was checked against measurements, and such a one also has the error of the face's vacuum level. The lines are for this coverage, and include the field of the species in the other cells. In three PBEsol tests outside metals, a quarter of the coverage moved a line by 0.14 to 0.37 eV, or 14 to 27% of the species' change to the vacuum level. A line also depends on its structure: bonds 0.02 Å shorter moved one molecule's Hf 4f by 0.22 eV.", "substrate": {"about": "Its own lines are of a hole on one atom near the clean slab's middle, which is only 5 Å under its outermost atoms, moved by their initial-state shifts to the mean of that element's atoms there.", "binding_energy_eV": {"Si 2p3/2": {"r²SCAN": 108.86, "HSE06": 108.91, "PBEsol": 108.59}, "O 1s": {"r²SCAN": 538.2, "HSE06": 538.17, "PBEsol": 538.16}}, "standard_deviation_of_those_atoms'_levels_in_r²SCAN_eV": {"Si": 0.18, "O": 0.16}, "electronic_permittivity_in_the_slab's_middle_in_r²SCAN": 2.3, "change_of_the_vacuum_level_from_the_clean_face's_in_r²SCAN_eV": -0.12}, "lines": [{"line": "N 1s", "atom": "N1", "which_is": "N, bonded to O and Si of the surface", "atoms_like_it_with_itself": 1, "bond_lengths_ang": {"surface O": [1.37], "surface Si": [1.76]}, "hydrogen_bonds": ["accepted from O, 1.78 Å from the H"], "height_over_the_clean_face's_outermost_heavy_atom_ang": -1.1, "doubt": "Its energy was slow to settle, probably as electrons drifted into a level that the hole pulls down. So every functional's value may include some or all of that transfer, and a measured line may be split, or lie higher. The atom has a moment, so its measured line is split by the hole's spin, and this is only about the mean of those parts.", "binding_energy_eV": {"r²SCAN": 405.67, "HSE06": 406.06, "PBEsol": 405.59}, "shifts": [{"from": "free NH3's N bonded to 3 H", "eV": {"r²SCAN": 0.15, "HSE06": 0.54, "PBEsol": 0.07}, "initial-state_part_in_r²SCAN_eV": 2.78, "final-state_part_in_r²SCAN_eV": -2.63}], "in_r²SCAN": {"bader_charge_without_and_with_the_hole_e": [-0.65, -0.62], "species'_gain_of_bader_electrons_with_the_hole": 0.97, "moment_without_and_with_the_hole_muB": [0.51, 0.24], "correction_for_the_hole's_images_already_included_eV": 2.16}}, {"line": "Si 2p3/2", "atom": "Si2", "which_is": "surface Si bonded to 3 O, and to N of the species", "atoms_like_it_with_itself": 1, "bond_lengths_ang": {"O": [1.61, 1.62, 1.63], "species N": [1.76]}, "height_over_the_clean_face's_outermost_heavy_atom_ang": -1.7, "binding_energy_eV": {"r²SCAN": 108.58, "HSE06": 108.67, "PBEsol": 108.31}, "shifts": [{"from": "the substrate's own line", "eV": {"r²SCAN": -0.28, "HSE06": -0.24, "PBEsol": -0.28}, "initial-state_part_in_r²SCAN_eV": -0.31, "final-state_part_in_r²SCAN_eV": 0.03}], "in_r²SCAN": {"bader_charge_without_and_with_the_hole_e": [3.17, 3.32], "correction_for_the_hole's_images_already_included_eV": 2.16}}, {"line": "O 1s", "atom": "O3", "which_is": "surface O bonded to Si, and to N of the species", "atoms_like_it_with_itself": 1, "bond_lengths_ang": {"Si": [1.7], "species N": [1.37]}, "height_over_the_clean_face's_outermost_heavy_atom_ang": -1.1, "binding_energy_eV": {"r²SCAN": 539.26, "HSE06": 539.31, "PBEsol": 539.28}, "shifts": [{"from": "the substrate's own line", "eV": {"r²SCAN": 1.05, "HSE06": 1.14, "PBEsol": 1.12}, "initial-state_part_in_r²SCAN_eV": 1.42, "final-state_part_in_r²SCAN_eV": -0.37}], "in_r²SCAN": {"bader_charge_without_and_with_the_hole_e": [-0.94, -0.56], "moment_without_and_with_the_hole_muB": [0.18, 0.05], "correction_for_the_hole's_images_already_included_eV": 2.2}}], "agreement_of_the_functionals": {"shifts_whose_sign_they_agree_on": 2, "shifts_whose_sign_they_disagree_on": 0, "other_shifts_within_0.1_eV_of_zero_in_one_or_more": 1, "their_mean_span": "0.20 eV, or 40% of the shifts' mean size"}, "clean_face's_top_atoms'_binding_energies_in_r²SCAN_eV": ["O bonded to H and Si, 0.0 Å deep: 537.80", "O bonded to H and Si, 0.4 Å deep: 538.92", "Si bonded to 4 O, 1.7 Å deep: 108.88", "O bonded to 2 Si, 2.8 Å deep: 538.15"], "structure": {"about": "In Å, with z along the outward normal. The atoms with lines are numbered, and the rest of the species and the slab's nearest atoms follow.", "cell_ang": [[12.048, 0.0, 0.0], [-0.184, 12.041, 0.0], [0.0, 0.0, 21.0]], "atoms": ["N1 0.00 0.00 0.00", "Si2 1.66 -0.07 -0.60", "O3 -0.41 1.30 -0.01", "O 1.75 1.10 -1.70", "O 2.79 0.27 0.51", "O 1.81 -1.60 -1.16", "Si -2.05 1.67 -0.26", "H -0.90 -1.53 0.07", "H 3.04 -0.40 1.14", "O -2.83 0.27 -0.27", "O -2.13 2.39 -1.72", "O -2.59 2.60 0.91", "O -1.65 -2.15 -0.13", "H -2.12 3.46 0.97", "Si 2.75 -2.17 -2.36", "O 3.59 -0.88 -2.80", "Si 1.45 1.72 -3.15", "H 0.10 4.30 0.84", "O -1.13 0.33 -2.95", "Si -2.87 -1.27 -0.73", "Si -1.43 1.91 -3.10", "O -0.77 4.58 0.52", "O 0.05 2.58 -3.22"]}, "run_times": ["the ground state of a slab in VASP, in PBEsol and then r²SCAN and then HSE06, with its answer to a field (102 atoms): 1,215 s on 16 vCPUs (AMD EPYC).", "a core hole of a slab in VASP, in PBEsol and then r²SCAN and then HSE06, 3 runs (102 atoms): 920 to 1,744 s each on 16 vCPUs (AMD EPYC, Intel Xeon)."]}